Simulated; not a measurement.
{"formula": "CaSc2TiO6", "space_group": "R3", "property": "relaxed structure and formation energy", "method": {"name": "r²SCAN", "program": "dft", "known_error": "On oxides and halides in our tests, it missed measured formation enthalpies by 0.07 eV per atom and volumes by 1% on average. Its competing phases and elements may have used any of our builds. Put on one zero, their energies agreed within 0.13 meV per atom in nine of ten, but about one magnetic run in fifty ended in another state."}, "notes": ["A learned potential took the relaxation's first steps, and DFT finished it. No distortion of lower symmetry was looked for, except any that an order of spins or orbitals brings, so the crystal may be unstable against one.", "The hull is built from a list of measured and predicted phases of these elements, in the same method. Most of those were relaxed by a learned potential and then loosely by DFT, which in a few left the potential's cell as it was.", "In our tests the cohesive energies of 22 transition metals missed by 0.4 eV per atom on average, and a compound carries its elements' errors in proportion.", "A label such as Sc1 counts that element's sites, in the structure's order.", "Our list of phases has no other structure of this formula, so none was compared.", "In a wide-gap oxide of Ti, V, Nb, Ta, Mo or W, the gap in r²SCAN is typically 0 to 15% below the measured edge of absorption, by our tests."], "values": {"formation_energy_eV_per_atom": -3.578, "energy_above_hull_meV_per_atom": 74, "cohesive_energy_eV_per_atom": 6.77, "band_gap_eV": 3.92, "gap_is_direct": false, "least_direct_gap_eV": 3.95, "density_g_per_cm3": 3.84, "volume_Å3_per_atom": 11.85, "magnetic_order": "none", "dimensions_of_bonding": 3, "is_polar": true, "nearest_neighbours_Å": {"Ti–O": 1.93, "Sc–O": 2.02, "Ca–O": 2.24}, "neighbours": {"Ca": "6 O (3 at 2.24 and 3 at 2.49 Å) [CaO₆ octahedron, uneven bonds, angles 75 to 110°]", "Sc1": "6 O (3 at 2.02 and 3 at 2.21 Å) [ScO₆ octahedron, angles 77 to 102°]", "Sc2": "6 O (3 at 2.11 and 3 at 2.14 Å) [ScO₆ octahedron, angles 74 to 101°]", "Ti": "6 O (3 at 1.93 and 3 at 2.05 Å) [TiO₆ octahedron, angles 78 to 102°]", "O1": "1 Ti at 1.93 Å, 2 Sc at 2.11 and 2.21 Å and 1 Ca at 2.49 Å", "O2": "2 Sc at 2.02 and 2.14 Å, 1 Ti at 2.05 Å and 1 Ca at 2.24 Å"}, "shortest_distances_of_other_pairs_Å": {"Sc–Ti": 2.94, "Ca–Sc": 3.14, "Ca–Ti": 3.76, "Sc–Sc": 3.87}, "lowest_mixture_of_other_formulas": [{"formula": "Sc2O3", "space_group": "Ia-3", "share_of_atoms": 0.5, "formation_energy_eV_per_atom": -3.857, "structure_is_from": "the Materials Project"}, {"formula": "CaTiO3", "space_group": "Pnma", "share_of_atoms": 0.5, "formation_energy_eV_per_atom": -3.447, "structure_is_from": "the Materials Project"}], "energy_above_that_mixture_meV_per_atom": 74}, "structure": {"cell": {"a": 5.356, "c": 14.302}, "sites": [["Ca", "3a", 0, 0, 0], ["Sc", "3a", 0, 0, 0.2195], ["Sc", "3a", 0, 0, 0.7236], ["Ti", "3a", 0, 0, 0.5177], ["O", "9b", 0.0182, 0.3345, 0.1246], ["O", "9b", 0.0786, 0.7088, 0.2828]], "relaxed_in": "r²SCAN", "before_relaxation": {"source": "a calculated one from the Alexandria database", "space_group": "R3", "cell": {"a": 5.399, "c": 14.446}, "sites": [["Ca", "3a", 0, 0, 0], ["Sc", "3a", 0, 0, 0.22], ["Sc", "3a", 0, 0, 0.723], ["Ti", "3a", 0, 0, 0.517], ["O", "9b", 0.0182, 0.3352, 0.1248], ["O", "9b", 0.0781, 0.709, 0.2832]]}}, "notes_on_the_results": {"notes": ["Through its 6 O, Ca shares a face with 1 Sc, edges with 3 Sc, and corners with 3 Sc and 6 Ti. Through its 6 O, Sc1 shares a face with 1 Ca, edges with 3 Ti, and corners with 3 Ca and 6 Sc (Sc–O–Sc 127 to 142°). Through its 6 O, Sc2 shares a face with 1 Ti, edges with 3 Ca, and corners with 6 Sc (Sc–O–Sc 127 to 142°) and 3 Ti. Through its 6 O, Ti shares a face with 1 Sc, edges with 3 Sc, and corners with 6 Ca and 3 Sc.", "The formation energy is relative to fcc Ca, hcp Sc (ferromagnetic in r²SCAN, unlike the real metal; the moments lower that metal by about 40 meV per Sc atom), ω-Ti (lower in r²SCAN than its usual form) and O₂ molecules.", "No moments survive from a start with parallel spins.", "The band gap is indirect, from the zone-boundary point k = (0.5, 0, 0.5) to a point near k = (0.21, 0.42, 0.1). The least direct gap lies at the zone-boundary point k = (0.5, 0, 0.5). Here k is in the reciprocal axes of the conventional cell."]}, "run_times": {"relaxation_and_ground_state": ["The learned potential PET-MAD, first guess at the structure, which DFT may not use (10 atoms): 10 s on 4 vCPUs (AMD EPYC).", "r²SCAN single point, 2 runs (10 atoms): 9 s (98 k-points, spin-polarised) and 11 s (7×7×7 k-mesh) on 4 vCPUs (AMD EPYC).", "r²SCAN relaxation (10 atoms, 98 k-points, 4 steps): 10 s on 4 vCPUs (AMD EPYC).", "r²SCAN single point with band energies, 3 runs (10 atoms, 98 k-points): from 9 s (bands at 15 k-points) to 18 s (bands at 92 k-points) on 4 vCPUs (AMD EPYC), summing to 41 s.", "Together these used 5.4 vCPU-minutes."]}}